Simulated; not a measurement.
{"formula": "CsAgBr2", "space_group": "Cmcm", "property": "large polarons", "method": {"name": "r²SCAN+rVV10, by Fröhlich's model and Feynman's solution of it, from the band masses, the Born charges and the vibrations at Γ, with the response to a field in r²SCAN", "program": "dft", "known_error": "In our tests on six simple semiconductors and halides, the electrons' coupling lay within 20% of the value that follows from measurements in five (listed by Devreese, arXiv:cond-mat/0004497) and was half of it in CuCl (whose measured phonon we took from memory), and holes, edges of d or f bands and compounds of Pb, Bi or Po weren't tested."}, "notes": ["Spin–orbit coupling is left out. Where an edge is made of the levels of Br, other than s levels, it can change that carrier's mass severalfold, and the other values change with the mass.", "Masses are in electron masses, at the polar phonons' energy from each band edge, and α is the Fröhlich coupling. The model leaves out short-range forces, which can trap a carrier whatever its α.", "Here k is in the reciprocal vectors of the cell that is given.", "The remaining notes are on the crystal's structure and ground state.", "r²SCAN+rVV10 puts Cu's and Ag's filled d levels too high, so such a compound's gap is typically 1 to 2 eV too narrow, and can close."], "caution": "Some of these results are doubtful; see the notes after them.", "structure": {"cell": {"a": 4.55, "b": 19.897, "c": 5.836}, "sites": [["Cs", "4c", 0, 0.0842, 0.25], ["Ag", "4c", 0, 0.2999, 0.25], ["Br", "4c", 0, 0.4324, 0.25], ["Br", "4c", 0, 0.7239, 0.25]], "relaxed_in": "r²SCAN+rVV10", "starting_structure": "a measured one from the Crystallography Open Database"}, "values": {"electron_frohlich_coupling": 2.83, "electron_polaron_binding_meV": 40, "electron_polaron_mass_m_e": 0.58, "hole_frohlich_coupling": 6.86, "hole_polaron_binding_meV": null, "hole_polaron_mass_m_e": null, "mean_longitudinal_polar_phonon_meV": 14}, "ground_state": {"method": "r²SCAN+rVV10", "program": "dft", "energy_above_hull_meV_per_atom": 0, "magnetic_order": "none"}, "notes_on_the_results": {"notes": ["ε∞ is 3.48 and ε₀ is 7.71, and 1/ε∞ − 1/ε₀, as a mean over directions, is 0.155. The longitudinal polar modes that screen most lie between 10 and 19 meV.", "Electrons, at Γ: the conductivity mass is 0.33, and α uses ⟨√m⟩² = 0.33. Summed over the polar modes, α is 2.83, and with a mean phonon of 14 meV the length √(ħ/2mω) is 29.2 Å. The polaron is bound by 40.3 meV, and its mass is 0.58.", "Holes, at a point near k = (0.47, 0, 0.5): the conductivity mass is 1.6, and α uses ⟨√m⟩² = 2.1, over 2 bands. Summed over the polar modes, α is 6.86, and with a mean phonon of 14 meV the length √(ħ/2mω) is 11.4 Å. The polaron is bound by 109 meV, and its mass is 810. With the band's anisotropy, the coupling is taken to add to the polaron's mass as α = 13.62 would in a round band. The bands' mixing, which is left out, would make the polaron heavier. By direction and band, the masses run from about 0.36 to 43 or more, so one mass stands for them only roughly. The polaron's binding and mass count as no value, since so strongly coupled a carrier may well trap itself and hop, which a large polaron's model doesn't describe."]}, "run_times": {"this_property": ["r²SCAN+rVV10 finite-difference Γ-point phonons with their ground state (8 atoms, 60 k-points): 31 s on 16 vCPUs (AMD EPYC).", "r²SCAN DFPT permittivity and Born charges with their ground state (8 atoms, 60 k-points, further k-points of its own for the field's response): 14 s on 16 vCPUs (AMD EPYC).", "r²SCAN+rVV10 single point with band energies, 2 runs (8 atoms, 36 k-points): 8 s (bands at 1 k-point) and 18 s (bands at 56 k-points) on 4 vCPUs (AMD EPYC).", "r²SCAN+rVV10 single point with band energies (8 atoms, 36 k-points, bands at 99 k-points): 7 s on 16 vCPUs (AMD EPYC).", "Together these used 16 vCPU-minutes."]}}